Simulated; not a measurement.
{"formula": "TiCo2B4", "space_group": "Immm", "property": "surface energy and work function", "of": {"face": "(0 1 1)", "termination": "half a plane of Ti, with Co at 0.55 Å beneath it as cut"}, "method": {"name": "r²SCAN on a slab", "program": "dft", "known_error": "In our r²SCAN tests, work functions were 0.2 eV too low on average and up to 0.7 (37 faces of 16 crystals), and five elements' mean surface energies within 21% of measurement; compounds' are untested."}, "notes": ["The slab has no spin, so any moment that Co would take up at the face is left out.", "The surface stress is rough: in our test on one face of a metal, it went from 0.8 to 1.9 N/m with the mesh and the thickness.", "The cut leaves half of one plane on each side, and a face that ends in a whole plane can have very different values.", "The cut breaks 31.8 Co–B (2.06 to 2.18 Å), 31.8 Ti–B (2.32 to 2.40 Å), 10.6 Co–Co (2.66 Å), 10.6 Ti–Co (2.72 Å) and 5.3 Ti–Ti (3.07 Å) bonds per nm², for the two new faces together.", "The slab is bare and stoichiometric. A learned potential (PET-OMat) chose its cut and starting positions, from which r²SCAN relaxed it. A reconstruction may have been missed, and no other thickness was tried.", "The remaining notes are on the crystal's structure and ground state.", "r²SCAN puts the magnetic metals Cr, Fe and Co too low in energy beside many of their compounds, so one that has been made can seem unstable, most of all where that element is among its competing phases."], "structure": {"cell": {"a": 2.987, "b": 3.069, "c": 12.247}, "sites": [["Ti", "2a", 0, 0, 0], ["Co", "4j", 0.5, 0, 0.1857], ["B", "4i", 0, 0, 0.4267], ["B", "4j", 0.5, 0, 0.3497]], "relaxed_in": "r²SCAN", "starting_structure": "a calculated one from the Alexandria database", "slab": {"atoms": 56, "thickness_A": 11.9, "surface_cell": {"a": 2.99, "b": 12.63, "gamma": 90.0}}}, "values": {"surface_energy_J_per_m2": 3.76, "work_function_eV": 4.08, "tensile_surface_stress_averaged_over_directions_N_per_m": 0.8, "outer_atoms_move_out_from_slab_middle_A": {"Ti": -0.12}}, "ground_state": {"method": "r²SCAN", "program": "dft", "energy_above_hull_meV_per_atom": 60, "magnetic_order": "none"}, "notes_on_the_results": {"notes": ["Another cut of this face gives 3.73 J/m², as the mean of its two sides."]}, "run_times": {"this_property": ["The learned potential PET-OMat, first guess at the structure, which DFT may not use (7 atoms): 8 s on 4 vCPUs (Intel Xeon).", "The learned potential PET-OMat, screening and relaxations of candidate slabs, 4 runs (at most 112 atoms): from 42 s (1 face) to 2.2 min (13 faces) on 16 vCPUs, summing to 4.8 min.", "r²SCAN relaxation in a fixed cell, 5 runs (cell with vacuum): from 48 s (21 atoms, 156 k-points, 5 steps) to 96 s (56 atoms, 39 k-points, 5 steps) on 16 vCPUs (Intel Xeon), summing to 5.6 min.", "r²SCAN single point, 9 runs: from 19 s (14 atoms, 2,090 k-points) to 86 s (28 atoms, 171 k-points, cell with vacuum) on 16 vCPUs (Intel Xeon), summing to 6.7 min.", "r²SCAN single point (7 atoms, 3,762 k-points): 71 s on 4 vCPUs (Intel Xeon 6975P-C).", "Together these used 4.6 vCPU-hours.", "These runs were for 5 cuts of its faces together."]}}